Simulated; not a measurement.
{"formula": "VMoP", "space_group": "Pnma", "property": "plasma frequency and Fermi velocity", "method": {"name": "r²SCAN", "program": "The DFT code and BoltzTraP2 26.3.1", "known_error": "In our tests on 28 metals, its plasma frequencies missed the measured ones by 13% in the median and were mostly too high, most of all in the magnets Fe and FeSn, at 1.7 and 2.6 times the measured."}, "notes": ["BoltzTraP2 interpolated the bands from 580 irreducible k-points. The sums over the Fermi surface are at 300 K, without spin–orbit coupling. The plasma frequency is Drude's, unscreened. All electrons are taken to have one mean free path λ, which isn't calculated. Correlations that make electrons heavier are left out."], "values": {"plasma_frequency_eV": 3.75, "rms_fermi_velocity_1e5_m_per_s": 2.93, "resistivity_times_mean_free_path_1e-16_ohm_m2": 11.2, "lowest_plasma_frequency_eV": 3.18, "highest_plasma_frequency_eV": 4.48, "resistivity_times_mean_free_path_along_best_axis_1e-16_ohm_m2": 8.01, "resistivity_times_mean_free_path_along_worst_axis_1e-16_ohm_m2": 16.4}, "structure": {"cell": {"a": 6.511, "b": 3.247, "c": 7.488}, "sites": [["V", "4c", 0.1366, 0.25, 0.0582], ["Mo", "4c", 0.028, 0.25, 0.6557], ["P", "4c", 0.2644, 0.25, 0.3544]], "relaxed_in": "r²SCAN", "starting_structure": "a calculated one from the Alexandria database"}, "ground_state": {"method": "r²SCAN", "program": "dft", "energy_above_hull_meV_per_atom": 32, "magnetic_order": "none"}, "notes_on_the_results": {"notes": ["The plasma frequency is 4.48 eV along b, 3.47 along a and 3.18 along c, with a root mean square of 3.75. On their own k-mesh, these sums have 0.83 states per eV and atom at the Fermi level.", "The resistivity times λ is 8.01 × 10⁻¹⁶ Ω m² along b, 12.1 along a and 16.4 along c, with a harmonic mean of 11.2."]}, "run_times": {"this_property": ["r²SCAN single point with band energies, 5 runs (12 atoms, 288 k-points): from 9 s (bands at 96 k-points) to 19 s (bands at 320 k-points) on 16 vCPUs (AMD EPYC), summing to 71 s.", "BoltzTraP2, band interpolation and Boltzmann transport, 3 runs (12 atoms, 10 bands): from 8 s (96 irreducible k-points) to 12 s (580 irreducible k-points) on 4 vCPUs (AMD EPYC), summing to 28 s.", "Together these used 21 vCPU-minutes."]}}